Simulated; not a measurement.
{"material": "TiIr on In₂AsP(001)", "family": "metallic compounds on III–V and II–VI semiconductors", "design": {"semiconductor": "In2AsP", "face": "(001)", "contact": "TiIr"}, "name": "TiIr on In₂AsP(001)", "semiconductor": "In2AsP", "semiconductor_face": "(001)", "contact": "TiIr", "contact_structure": "relaxed from COD 1523519", "contact_space_group": "P4/mmm", "spin": "none, so any magnetic order is left out", "terminating_element": null, "segregated_element": null, "method": "Periodic cells of alternating semiconductor and contact, each with two interfaces and its own orientation of the contact, which takes the strain. The learned potential PET-MAD chose each cell's endings and arrangement. Our DFT code then relaxed all but the semiconductor's middle in r²SCAN (with that build's own PAW datasets, at 570 eV). That build's own runs of the bulk crystals set its energies and levels against tables of the crystals' lattices, energies of formation and HSE06 band edges. Those tables and the comparison with measurements were made beforehand, with older builds of our DFT code. A barrier joins r²SCAN's Fermi level to the bulk's HSE06 band edges through the electrostatic potential in that middle, with spin–orbit coupling in the valence edge. It and the interface energy are means of the cell's two interfaces. The interface energy is against the bulk semiconductor and the strained contact, whose strain energy is the learned potential's, at the chemical potentials given, which are in the middle of any range that is left free, and against the pure element for any added atoms. That with no reservoir has each cell at the potentials that favour it least, of those that the two crystals allow with the difference between the two mixed elements held as given. A relaxation has settled once its forces are under 0.12 eV/Å and the next step promises under 0.03 eV, or once they are under 0.35 eV/Å and two steps have gained under 0.03 eV.", "check_against_measurements": {"summary": "This method failed its comparison with measurements on such contacts. Against 47 published barriers of cleanly laid contacts on III–V crystals, nearly all pure metals and two on an antimony-covered face, it was 0.30 eV off (root mean square), and 0.19 eV too low on average. The difference between two contacts on one crystal was 0.22 eV off, which is worse than the 0.17 eV of predicting none, though the difference between two semiconductors under one metal did beat that. These compounds, the ordered alloys and interface energies are unchecked. So these values are this method's, and aren't known to be a real contact's.", "properties": {}}, "notes": ["arsenic's chemical potential is against its layers as r²SCAN relaxed them, which lie much further apart than in grey arsenic", "every interface is clean and at 0 K; the search lets the outer 3 to 4 Å of each crystal mix, which for a reactive metal can take up most or all of the contact, as that may be only 11 Å thick", "the search is short and can miss the lowest arrangement, and the barriers have no image lowering or band bending", "the k-mesh is shifted to leave out the zone's centre, so states at a band's very edge aren't sampled; a negative barrier means that the Fermi level lies in the band, and its size is rough", "VASP supplied the band edges' small steps from the k-mesh to the true extrema, and the spin–orbit shift", "the two mixed elements' chemical potentials differ as the energies of formation of InAs and InP do, or as nearly as the contact allows", "In₂AsP is an ordered crystal, which stands for the alloy with equal parts"], "caution": "Some of these results are doubtful; see the notes after them.", "electron_barrier_eV": -0.23, "hole_barrier_eV": 0.98, "hse06_band_gap_eV": 0.75, "interface_energy_J_per_m2": null, "interface_energy_with_no_reservoir_J_per_m2": null, "values_are": "means over the cells", "cells_without_a_result": 0, "barrier_standard_error_eV": 0.19, "barrier_standard_error_is": "from the difference between a cell's two interfaces", "chemical_potentials_against_the_elements_eV": {"In": -0.37, "As": -0.39, "P": -0.37, "Ti": -0.94, "Ir": -0.94}, "cells": [{"contact_face": "(101)", "contact_strains_percent": [2.7, -0.8], "area_angstrom2": 54.1, "formula": "As16In27Ir24P16Ti24", "electron_barrier_eV": -0.42, "hole_barrier_eV": 1.17, "interface_energy_J_per_m2": null, "k_mesh": [6, 4, 1], "largest_force_eV_per_angstrom": 0.096, "relaxation_settled": true, "thickest_mixed_layer_angstrom": 0.0, "contact_atoms": 48, "contact_atoms_over_3.6_angstrom_from_the_semiconductors": 32, "structure_from_the_learned_potential": {"lattice_angstrom": [[4.247, 4.248, 0.0], [-8.495, 4.248, 0.0], [0.398, -0.222, 42.375]], "species": ["Ti", "Ti", "Ti", "Ti", "Ir", "Ir", "Ir", "Ir", "Ir", "Ir", "Ir", "Ir", "Ti", "Ti", "Ti", "Ti", "P", "P", "P", "As", "In", "In", "In", "As", "As", "As", "In", "In", "In", "P", "P", "P", "In", "In", "In", "As", "As", "As", "In", "In", "In", "P", "P", "P", "In", "In", "In", "As", "As", "As", "In", "In", "In", "P", "P", "P", "In", "In", "In", "As", "As", "As", "In", "In", "In", "P", "P", "P", "In", "In", "In", "As", "As", "As", "P", "Ti", "Ti", "Ti", "Ti", "Ir", "Ir", "Ir", "Ir", "Ir", "Ir", "Ir", "Ir", "Ti", "Ti", "Ti", "Ti", "Ir", "Ir", "Ir", "Ir", "Ti", "Ti", "Ti", "Ti", "Ir", "Ir", "Ir", "Ir", "Ti", "Ti", "Ti", "Ti"], "cartesian_positions_angstrom": [[1.506, 2.67, -17.831], [-1.696, 5.824, -17.875], [-3.798, 3.697, -17.862], [-0.628, 0.553, -17.812], [-6.455, 4.237, -17.83], [0.991, 5.281, -17.724], [-1.115, 3.168, -17.715], [-4.32, 6.356, -17.78], [2.526, 3.754, -15.806], [-2.635, 4.667, -15.819], [-4.951, 2.688, -15.822], [0.596, 1.48, -15.785], [-5.338, 5.217, -15.517], [-3.248, 7.445, -15.47], [-2.18, 2.088, -15.328], [-0.048, 4.218, -15.3], [-3.331, 5.674, -13.775], [0.23, 6.259, -13.716], [-0.358, 2.197, -13.699], [-5.376, 6.927, -13.629], [0.0, 4.242, -12.087], [-4.134, 3.969, -12.026], [-0.038, 0.252, -12.015], [-6.337, 4.255, -10.6], [2.089, 4.303, -10.47], [-2.061, 4.204, -10.456], [-2.135, 6.39, -8.962], [-6.362, 6.376, -8.965], [-2.124, 2.125, -8.88], [-4.247, 2.124, -7.501], [-4.247, 6.372, -7.501], [-0.0, 2.124, -7.501], [-4.247, 4.248, -6.048], [0.0, 0.0, -6.048], [-0.0, 4.248, -6.048], [-6.371, 4.248, -4.501], [2.124, 4.248, -4.501], [-2.124, 4.248, -4.501], [-2.124, 6.372, -2.952], [-6.371, 6.372, -2.952], [-2.124, 2.124, -2.952], [-4.247, 2.124, -1.5], [-4.247, 6.372, -1.5], [-0.0, 2.124, -1.5], [-4.247, 4.248, -0.047], [0.0, 0.0, -0.047], [-0.0, 4.248, -0.047], [-6.371, 4.248, 1.5], [2.124, 4.248, 1.5], [-2.124, 4.248, 1.5], [-2.124, 6.372, 3.048], [-6.371, 6.372, 3.048], [-2.124, 2.124, 3.048], [-4.247, 2.124, 4.501], [-4.247, 6.372, 4.501], [-0.0, 2.124, 4.501], [-4.247, 4.248, 5.954], [0.0, 0.0, 5.954], [-0.0, 4.248, 5.954], [-6.371, 4.248, 7.501], [2.124, 4.248, 7.501], [-2.124, 4.248, 7.501], [-2.126, 6.374, 8.987], [-6.394, 6.373, 9.047], [-2.119, 2.124, 9.047], [-4.221, 6.317, 10.452], [-4.283, 2.159, 10.459], [-0.007, 2.098, 10.6], [-0.137, 4.293, 11.926], [-4.113, 8.391, 11.942], [-4.239, 4.25, 11.972], [-2.162, 4.604, 13.625], [-6.303, 3.98, 13.621], [1.54, 5.421, 13.669], [2.766, 3.345, 13.78], [-4.224, 4.3, 15.345], [-2.104, 6.419, 15.383], [1.015, 3.273, 15.506], [-1.002, 1.114, 15.547], [-4.685, 6.891, 15.806], [0.479, 5.975, 15.861], [-1.513, 3.669, 15.875], [-6.958, 4.967, 15.835], [2.153, 4.295, 17.81], [-3.173, 5.358, 17.753], [-5.285, 3.256, 17.748], [0.043, 2.166, 17.87], [-0.506, 4.82, 17.902], [-3.652, 7.988, 17.843], [-5.778, 5.886, 17.858], [-2.629, 2.681, 17.924], [-1.347, 3.548, 20.078], [-4.546, 6.762, 20.028], [0.787, 5.654, 20.097], [-6.679, 4.64, 20.007], [-1.886, 6.223, 20.07], [-0.831, 0.914, 20.155], [-4.026, 4.088, 20.075], [1.292, 3.035, 20.161], [-2.557, 4.757, 22.326], [2.799, 3.671, 22.385], [-4.664, 2.619, 22.347], [0.673, 1.54, 22.398], [-3.052, 7.39, 22.25], [-1.994, 2.088, 22.341], [-5.181, 5.261, 22.252], [0.12, 4.197, 22.34]]}, "structure_relaxed_in_r2scan": {"lattice_angstrom": [[4.247, 4.248, 0.0], [-8.495, 4.248, 0.0], [0.16, -0.003, 42.23]], "species": ["Ti", "Ti", "Ti", "Ti", "Ir", "Ir", "Ir", "Ir", "Ir", "Ir", "Ir", "Ir", "Ti", "Ti", "Ti", "Ti", "P", "P", "P", "As", "In", "In", "In", "As", "As", "As", "In", "In", "In", "P", "P", "P", "In", "In", "In", "As", "As", "As", "In", "In", "In", "P", "P", "P", "In", "In", "In", "As", "As", "As", "In", "In", "In", "P", "P", "P", "In", "In", "In", "As", "As", "As", "In", "In", "In", "P", "P", "P", "In", "In", "In", "As", "As", "As", "P", "Ti", "Ti", "Ti", "Ti", "Ir", "Ir", "Ir", "Ir", "Ir", "Ir", "Ir", "Ir", "Ti", "Ti", "Ti", "Ti", "Ir", "Ir", "Ir", "Ir", "Ti", "Ti", "Ti", "Ti", "Ir", "Ir", "Ir", "Ir", "Ti", "Ti", "Ti", "Ti"], "cartesian_positions_angstrom": [[1.524, 2.649, -17.768], [-1.668, 5.809, -17.793], [-3.774, 3.674, -17.78], [-0.61, 0.536, -17.75], [-6.439, 4.222, -17.813], [0.989, 5.278, -17.736], [-1.109, 3.159, -17.738], [-4.312, 6.35, -17.774], [2.509, 3.759, -15.746], [-2.616, 4.653, -15.757], [-4.983, 2.735, -15.755], [0.631, 1.44, -15.733], [-5.346, 5.227, -15.494], [-3.246, 7.431, -15.45], [-2.173, 2.088, -15.35], [-0.049, 4.218, -15.31], [-3.248, 5.691, -13.752], [0.253, 6.262, -13.731], [-0.363, 2.184, -13.719], [-5.393, 6.914, -13.605], [-0.002, 4.228, -12.128], [-4.149, 3.959, -12.059], [-0.043, 0.277, -12.033], [-6.343, 4.251, -10.597], [2.08, 4.296, -10.475], [-2.069, 4.205, -10.47], [-2.132, 6.384, -8.981], [-6.362, 6.371, -8.982], [-2.126, 2.123, -8.905], [-4.247, 2.124, -7.501], [-4.247, 6.372, -7.501], [0.0, 2.124, -7.501], [-4.247, 4.248, -6.048], [0.0, 0.0, -6.048], [0.0, 4.248, -6.048], [-6.371, 4.248, -4.501], [2.124, 4.248, -4.501], [-2.124, 4.248, -4.501], [-2.124, 6.372, -2.952], [-6.371, 6.372, -2.952], [-2.124, 2.124, -2.952], [-4.247, 2.124, -1.5], [-4.247, 6.372, -1.5], [0.0, 2.124, -1.5], [-4.247, 4.248, -0.047], [0.0, 0.0, -0.047], [0.0, 4.248, -0.047], [-6.371, 4.248, 1.5], [2.124, 4.248, 1.5], [-2.124, 4.248, 1.5], [-2.124, 6.372, 3.048], [-6.371, 6.372, 3.048], [-2.124, 2.124, 3.048], [-4.247, 2.124, 4.501], [-4.247, 6.372, 4.501], [0.0, 2.124, 4.501], [-4.247, 4.248, 5.954], [0.0, 0.0, 5.954], [0.0, 4.248, 5.954], [-6.371, 4.248, 7.501], [2.124, 4.248, 7.501], [-2.124, 4.248, 7.501], [-2.113, 6.374, 9.013], [-6.383, 6.37, 9.07], [-2.106, 2.122, 9.07], [-4.214, 6.324, 10.462], [-4.266, 2.165, 10.466], [0.006, 2.094, 10.606], [-0.128, 4.3, 11.943], [-4.085, 8.389, 11.98], [-4.221, 4.254, 12.002], [-2.134, 4.589, 13.628], [-6.283, 3.942, 13.63], [1.614, 5.422, 13.652], [2.774, 3.236, 13.781], [-4.195, 4.271, 15.381], [-2.066, 6.388, 15.408], [1.07, 3.224, 15.509], [-0.97, 1.072, 15.542], [-4.636, 6.833, 15.776], [0.5, 5.953, 15.805], [-1.439, 3.598, 15.82], [-6.966, 4.96, 15.796], [2.184, 4.262, 17.824], [-3.136, 5.314, 17.781], [-5.251, 3.209, 17.786], [0.062, 2.144, 17.867], [-0.48, 4.794, 17.831], [-3.63, 7.967, 17.797], [-5.762, 5.854, 17.817], [-2.603, 2.656, 17.847], [-1.477, 3.671, 19.944], [-4.665, 6.872, 19.914], [0.666, 5.77, 19.955], [-6.782, 4.736, 19.918], [-1.978, 6.306, 20.078], [-0.912, 0.998, 20.129], [-4.112, 4.173, 20.074], [1.209, 3.122, 20.134], [-2.648, 4.835, 22.322], [2.704, 3.747, 22.36], [-4.751, 2.694, 22.325], [0.572, 1.63, 22.35], [-3.18, 7.499, 22.154], [-2.117, 2.186, 22.207], [-5.295, 5.371, 22.155], [-0.004, 4.301, 22.212]]}}, {"contact_face": "(001)", "contact_strains_percent": [2.7, 2.6], "area_angstrom2": 36.1, "formula": "As10In18Ir16P13Ti20", "electron_barrier_eV": -0.04, "hole_barrier_eV": 0.79, "interface_energy_J_per_m2": null, "rough_electron_barriers_at_the_semiconductors_upper_and_lower_faces_from_the_field_in_its_middle_eV": [-0.59, 0.51], "k_mesh": [4, 4, 1], "largest_force_eV_per_angstrom": 0.04, "relaxation_settled": true, "thickest_mixed_layer_angstrom": 0.0, "contact_atoms": 36, "contact_atoms_over_3.6_angstrom_from_the_semiconductors": 23, "structure_from_the_learned_potential": {"lattice_angstrom": [[4.247, 4.248, 0.0], [-4.247, 4.248, 0.0], [-2.124, 2.099, 44.618]], "species": ["Ir", "Ir", "Ir", "Ir", "Ti", "Ti", "Ti", "Ti", "P", "P", "P", "P", "In", "In", "As", "As", "In", "In", "P", "P", "In", "In", "As", "As", "In", "In", "P", "P", "In", "In", "As", "As", "In", "In", "P", "P", "In", "In", "As", "As", "In", "In", "P", "P", "In", "In", "As", "As", "P", "Ti", "Ti", "Ti", "Ti", "Ir", "Ir", "Ir", "Ir", "Ti", "Ti", "Ti", "Ti", "Ir", "Ir", "Ir", "Ir", "Ti", "Ti", "Ti", "Ti", "Ir", "Ir", "Ir", "Ir", "Ti", "Ti", "Ti", "Ti"], "cartesian_positions_angstrom": [[0.002, 6.385, -17.304], [-2.122, 4.26, -17.433], [0.002, 2.135, -17.43], [2.127, 4.261, -17.277], [-2.103, 2.211, -15.631], [-0.061, 4.224, -15.64], [-2.146, 6.308, -15.632], [-4.186, 4.293, -15.632], [2.121, 4.259, -14.732], [-0.002, 6.383, -14.49], [-0.811, 2.878, -13.657], [0.806, 1.409, -13.653], [0.107, 7.984, -12.017], [-0.108, 4.798, -12.015], [2.122, 4.25, -10.643], [-2.122, 4.251, -10.39], [2.085, 2.184, -8.956], [2.161, 6.316, -8.956], [0.0, 6.372, -7.501], [-0.0, 2.124, -7.501], [0.0, 0.0, -6.048], [-0.0, 4.248, -6.048], [2.124, 4.248, -4.501], [-2.124, 4.248, -4.501], [2.124, 2.124, -2.952], [2.124, 6.372, -2.952], [0.0, 6.372, -1.5], [-0.0, 2.124, -1.5], [0.0, 0.0, -0.047], [-0.0, 4.248, -0.047], [2.124, 4.248, 1.5], [-2.124, 4.248, 1.5], [2.124, 2.124, 3.048], [2.124, 6.372, 3.048], [0.0, 6.372, 4.501], [-0.0, 2.124, 4.501], [0.0, 0.0, 5.954], [-0.0, 4.248, 5.954], [2.124, 4.248, 7.501], [-2.124, 4.248, 7.501], [2.137, 2.124, 9.025], [2.099, 6.373, 9.026], [-0.005, 2.115, 10.461], [-0.006, 6.36, 10.526], [-0.007, 0.024, 11.91], [0.007, 4.201, 11.916], [2.127, 4.24, 13.613], [-2.127, 4.235, 13.596], [0.002, 2.115, 14.732], [2.034, 6.374, 15.33], [-2.03, 6.349, 15.33], [-0.008, 4.341, 15.348], [0.019, 8.387, 15.356], [0.0, 6.36, 17.123], [-2.124, 4.239, 17.201], [2.125, 4.237, 17.107], [0.001, 2.116, 17.196], [-2.103, 6.4, 18.786], [0.038, 4.255, 18.788], [-0.039, 8.466, 18.785], [2.102, 6.321, 18.783], [2.125, 4.236, 20.568], [0.002, 6.36, 20.526], [0.002, 2.11, 20.324], [-2.122, 4.234, 20.323], [-2.201, 6.286, 22.176], [-0.075, 4.16, 22.176], [0.074, 8.56, 22.177], [2.199, 6.434, 22.177], [2.126, 4.236, 23.714], [0.002, 6.359, 23.677], [0.003, 2.112, 24.059], [-2.121, 4.236, 24.052], [-2.051, 6.421, 25.559], [0.056, 4.31, 25.562], [-0.055, 8.41, 25.561], [2.052, 6.299, 25.559]]}, "structure_relaxed_in_r2scan": {"lattice_angstrom": [[4.247, 4.248, 0.0], [-4.247, 4.248, 0.0], [-2.123, 2.107, 44.577]], "species": ["Ir", "Ir", "Ir", "Ir", "Ti", "Ti", "Ti", "Ti", "P", "P", "P", "P", "In", "In", "As", "As", "In", "In", "P", "P", "In", "In", "As", "As", "In", "In", "P", "P", "In", "In", "As", "As", "In", "In", "P", "P", "In", "In", "As", "As", "In", "In", "P", "P", "In", "In", "As", "As", "P", "Ti", "Ti", "Ti", "Ti", "Ir", "Ir", "Ir", "Ir", "Ti", "Ti", "Ti", "Ti", "Ir", "Ir", "Ir", "Ir", "Ti", "Ti", "Ti", "Ti", "Ir", "Ir", "Ir", "Ir", "Ti", "Ti", "Ti", "Ti"], "cartesian_positions_angstrom": [[-0.003, 6.383, -17.344], [-2.127, 4.259, -17.491], [-0.003, 2.134, -17.517], [2.121, 4.258, -17.372], [-2.057, 2.214, -15.739], [-0.064, 4.199, -15.771], [-2.197, 6.303, -15.737], [-4.189, 4.318, -15.77], [2.121, 4.259, -14.86], [-0.003, 6.382, -14.736], [-0.786, 2.912, -13.72], [0.785, 1.352, -13.716], [0.101, 7.88, -11.999], [-0.101, 4.873, -11.998], [2.123, 4.249, -10.64], [-2.123, 4.248, -10.405], [2.084, 2.177, -8.969], [2.164, 6.32, -8.969], [0.0, 6.372, -7.501], [0.0, 2.124, -7.501], [0.0, 0.0, -6.048], [0.0, 4.248, -6.048], [2.124, 4.248, -4.501], [-2.124, 4.248, -4.501], [2.124, 2.124, -2.952], [2.124, 6.372, -2.952], [0.0, 6.372, -1.5], [0.0, 2.124, -1.5], [0.0, 0.0, -0.047], [0.0, 4.248, -0.047], [2.124, 4.248, 1.5], [-2.124, 4.248, 1.5], [2.124, 2.124, 3.048], [2.124, 6.372, 3.048], [0.0, 6.372, 4.501], [0.0, 2.124, 4.501], [0.0, 0.0, 5.954], [0.0, 4.248, 5.954], [2.124, 4.248, 7.501], [-2.124, 4.248, 7.501], [2.142, 2.124, 9.036], [2.104, 6.372, 9.036], [-0.001, 2.123, 10.466], [-0.001, 6.371, 10.535], [-0.003, 0.032, 11.925], [-0.0, 4.213, 11.924], [2.122, 4.244, 13.632], [-2.125, 4.244, 13.627], [-0.002, 2.119, 14.904], [2.029, 6.376, 15.362], [-2.032, 6.359, 15.362], [-0.012, 4.353, 15.368], [0.008, 8.38, 15.369], [-0.002, 6.366, 17.078], [-2.126, 4.242, 17.164], [2.122, 4.242, 17.154], [-0.002, 2.118, 17.27], [-2.082, 6.384, 18.754], [0.018, 4.283, 18.76], [-0.023, 8.45, 18.761], [2.078, 6.348, 18.754], [2.121, 4.242, 20.42], [-0.002, 6.366, 20.484], [-0.002, 2.118, 20.218], [-2.126, 4.242, 20.238], [-2.223, 6.275, 22.111], [-0.097, 4.144, 22.118], [0.092, 8.587, 22.118], [2.218, 6.457, 22.111], [2.121, 4.242, 23.535], [-0.003, 6.365, 23.507], [-0.003, 2.117, 23.988], [-2.126, 4.241, 24.001], [-2.035, 6.45, 25.44], [0.078, 4.328, 25.451], [-0.084, 8.402, 25.452], [2.03, 6.28, 25.44]]}}, {"contact_face": "(001)", "contact_strains_percent": [2.7, 2.6], "area_angstrom2": 90.2, "formula": "As26In45Ir40P27Ti47", "electron_barrier_eV": -0.23, "hole_barrier_eV": 0.98, "interface_energy_J_per_m2": null, "rough_electron_barriers_at_the_semiconductors_upper_and_lower_faces_from_the_field_in_its_middle_eV": [-0.31, -0.15], "k_mesh": [4, 4, 1], "largest_force_eV_per_angstrom": 0.081, "relaxation_settled": true, "thickest_mixed_layer_angstrom": 0.5, "contact_atoms": 87, "contact_atoms_over_3.6_angstrom_from_the_semiconductors": 60, "structure_from_the_learned_potential": {"lattice_angstrom": [[-8.495, 4.248, 0.0], [-4.247, -8.496, 0.0], [-2.962, -1.832, 43.824]], "species": ["Ir", "Ir", "Ir", "Ir", "Ir", "Ir", "Ir", "Ir", "Ir", "Ir", "Ti", "Ti", "Ti", "Ti", "Ti", "Ti", "Ti", "Ti", "Ti", "P", "P", "P", "P", "P", "P", "In", "In", "In", "In", "In", "As", "As", "As", "As", "As", "In", "In", "In", "In", "In", "P", "P", "P", "P", "P", "In", "In", "In", "In", "In", "As", "As", "As", "As", "As", "In", "In", "In", "In", "In", "P", "P", "P", "P", "P", "In", "In", "In", "In", "In", "As", "As", "As", "As", "As", "In", "In", "In", "In", "In", "P", "P", "P", "P", "P", "In", "In", "In", "In", "In", "As", "As", "As", "As", "As", "In", "In", "In", "In", "In", "P", "P", "P", "P", "P", "In", "In", "In", "In", "In", "As", "As", "As", "As", "As", "As", "Ti", "Ti", "Ti", "Ti", "Ti", "Ti", "Ti", "Ti", "P", "Ir", "Ir", "Ir", "Ir", "Ir", "Ir", "Ir", "Ir", "Ir", "Ir", "Ti", "Ti", "Ti", "Ti", "Ti", "Ti", "Ti", "Ti", "Ti", "Ti", "Ir", "Ir", "Ir", "Ir", "Ir", "Ir", "Ir", "Ir", "Ir", "Ir", "Ti", "Ti", "Ti", "Ti", "Ti", "Ti", "Ti", "Ti", "Ti", "Ti", "Ir", "Ir", "Ir", "Ir", "Ir", "Ir", "Ir", "Ir", "Ir", "Ir", "Ti", "Ti", "Ti", "Ti", "Ti", "Ti", "Ti", "Ti", "Ti", "Ti"], "cartesian_positions_angstrom": [[-8.95, -4.869, -16.972], [-2.878, -5.74, -16.881], [-8.495, -2.026, -16.595], [-5.96, -5.378, -16.819], [-11.841, -4.583, -16.859], [-5.166, 0.452, -16.787], [-2.154, 0.065, -16.796], [-5.566, -2.54, -16.578], [-8.021, 0.993, -16.599], [-2.527, -2.834, -16.587], [-5.817, 2.263, -15.163], [-3.899, -1.053, -15.05], [-9.647, -0.226, -14.98], [-0.684, -1.316, -15.018], [-6.847, -0.849, -14.929], [-7.503, -4.007, -15.021], [-4.191, -4.408, -14.968], [-10.98, -3.005, -14.977], [-6.28, -6.843, -14.778], [-5.596, -2.687, -14.04], [-2.509, -2.738, -14.051], [-7.748, 1.233, -14.027], [-8.866, -2.263, -13.814], [-8.216, -5.98, -13.54], [-4.267, -6.403, -13.475], [-4.16, -0.041, -12.371], [-8.65, 3.936, -12.296], [-4.257, -4.246, -11.978], [-8.444, -0.286, -11.903], [-8.535, -4.076, -11.825], [-6.217, -0.004, -10.569], [-2.163, 0.018, -10.561], [-10.799, -4.262, -10.567], [-2.115, -4.231, -10.458], [-6.35, -4.199, -10.394], [-6.376, 2.128, -8.971], [-10.64, -2.164, -8.946], [-6.372, -6.41, -8.939], [-6.351, -2.049, -8.906], [-2.122, -2.044, -8.942], [-8.495, -6.372, -7.501], [-8.495, -2.124, -7.501], [-4.247, -6.372, -7.501], [-4.247, -2.124, -7.501], [-8.495, 2.124, -7.501], [-8.495, -4.248, -6.048], [-8.495, 0.0, -6.048], [-4.247, -4.248, -6.048], [-4.247, 0.0, -6.048], [0.0, 0.0, -6.048], [-10.618, -4.248, -4.501], [-10.618, 0.0, -4.501], [-6.371, -4.248, -4.501], [-6.371, 0.0, -4.501], [-2.124, -0.0, -4.501], [-6.371, 2.124, -2.952], [-10.618, -2.124, -2.952], [-6.371, -6.372, -2.952], [-6.371, -2.124, -2.952], [-2.124, -2.124, -2.952], [-8.495, -6.372, -1.5], [-8.495, -2.124, -1.5], [-4.247, -6.372, -1.5], [-4.247, -2.124, -1.5], [-8.495, 2.124, -1.5], [-8.495, -4.248, -0.047], [-8.495, 0.0, -0.047], [-4.247, -4.248, -0.047], [-4.247, 0.0, -0.047], [0.0, 0.0, -0.047], [-10.618, -4.248, 1.5], [-10.618, 0.0, 1.5], [-6.371, -4.248, 1.5], [-6.371, 0.0, 1.5], [-2.124, -0.0, 1.5], [-6.371, 2.124, 3.048], [-10.618, -2.124, 3.048], [-6.371, -6.372, 3.048], [-6.371, -2.124, 3.048], [-2.124, -2.124, 3.048], [-8.495, -6.372, 4.501], [-8.495, -2.124, 4.501], [-4.247, -6.372, 4.501], [-4.247, -2.124, 4.501], [-8.495, 2.124, 4.501], [-8.495, -4.248, 5.954], [-8.495, 0.0, 5.954], [-4.247, -4.248, 5.954], [-4.247, 0.0, 5.954], [0.0, 0.0, 5.954], [-10.618, -4.248, 7.501], [-10.618, 0.0, 7.501], [-6.371, -4.248, 7.501], [-6.371, 0.0, 7.501], [-2.124, -0.0, 7.501], [-6.415, 2.139, 9.036], [-10.57, -2.122, 9.033], [-6.431, -6.373, 9.034], [-6.337, -2.138, 9.036], [-2.131, -2.124, 9.018], [-4.252, -6.383, 10.414], [-4.316, 2.121, 10.518], [-8.436, -2.139, 10.515], [-8.541, 2.102, 10.519], [-4.213, -2.12, 10.523], [-4.113, -4.305, 11.87], [-0.144, 0.034, 11.87], [-8.497, -4.256, 11.982], [-8.334, -0.008, 11.968], [-4.421, -0.011, 11.975], [-2.311, 0.866, 13.381], [-10.438, -0.872, 13.384], [-6.215, -4.023, 13.457], [-10.782, -4.502, 13.455], [-6.376, -0.01, 13.968], [-2.108, -2.126, 14.293], [-3.808, -3.922, 15.066], [-0.442, -0.307, 15.072], [-10.224, -2.677, 15.178], [-6.756, -5.853, 15.192], [-8.935, 0.378, 15.177], [-3.794, -0.399, 15.182], [-5.981, 2.364, 15.27], [-6.759, -2.391, 15.273], [-4.243, -6.371, 15.497], [-8.49, -4.248, 16.626], [-2.113, -2.143, 16.845], [-7.698, 1.786, 16.99], [-5.028, -1.814, 16.986], [-4.498, 1.298, 17.011], [-8.239, -1.307, 17.009], [-1.63, 0.859, 17.102], [-2.59, -5.1, 17.042], [-11.462, -3.836, 17.134], [-5.496, -4.662, 17.133], [-6.374, -0.012, 18.404], [-3.328, -0.486, 18.558], [-0.447, -0.894, 18.638], [-5.861, 3.032, 18.572], [-6.87, -3.036, 18.573], [-3.761, -3.398, 18.659], [-9.421, 0.433, 18.595], [-7.226, -5.86, 18.647], [-4.197, -6.359, 18.754], [-9.745, -2.633, 18.675], [-7.611, 1.663, 20.146], [-4.672, 1.225, 20.125], [-1.714, 0.829, 20.236], [-11.448, -3.874, 20.396], [-8.045, -1.255, 20.174], [-5.111, -1.691, 20.126], [-2.112, -2.124, 20.379], [-8.477, -4.284, 20.455], [-5.521, -4.653, 20.388], [-2.524, -5.07, 20.425], [-6.292, -0.031, 22.03], [-3.497, -0.399, 22.055], [-0.499, -0.905, 22.038], [-5.969, 2.756, 21.992], [-6.739, -2.816, 21.989], [-3.815, -3.244, 22.031], [-9.157, 0.467, 22.024], [-7.265, -6.105, 22.002], [-4.301, -6.419, 21.996], [-9.687, -2.512, 21.981], [-7.625, 1.673, 23.843], [-4.657, 1.257, 23.908], [-1.693, 0.862, 23.814], [-11.422, -3.849, 23.494], [-8.06, -1.308, 23.828], [-5.099, -1.721, 23.911], [-2.116, -2.132, 23.846], [-8.472, -4.276, 23.5], [-5.529, -4.663, 23.498], [-2.544, -5.083, 23.49], [-6.404, -0.028, 25.497], [-3.362, -0.449, 25.49], [-0.317, -0.747, 25.36], [-5.839, 3.127, 25.371], [-6.878, -3.129, 25.411], [-3.888, -3.564, 25.418], [-9.436, 0.311, 25.385], [-7.132, -5.821, 25.398], [-4.107, -6.285, 25.359], [-9.847, -2.637, 25.401]]}, "structure_relaxed_in_r2scan": {"lattice_angstrom": [[-8.495, 4.248, 0.0], [-4.247, -8.496, 0.0], [-2.935, -1.842, 43.756]], "species": ["Ir", "Ir", "Ir", "Ir", "Ir", "Ir", "Ir", "Ir", "Ir", "Ir", "Ti", "Ti", "Ti", "Ti", "Ti", "Ti", "Ti", "Ti", "Ti", "P", "P", "P", "P", "P", "P", "In", "In", "In", "In", "In", "As", "As", "As", "As", "As", "In", "In", "In", "In", "In", "P", "P", "P", "P", "P", "In", "In", "In", "In", "In", "As", "As", "As", "As", "As", "In", "In", "In", "In", "In", "P", "P", "P", "P", "P", "In", "In", "In", "In", "In", "As", "As", "As", "As", "As", "In", "In", "In", "In", "In", "P", "P", "P", "P", "P", "In", "In", "In", "In", "In", "As", "As", "As", "As", "As", "In", "In", "In", "In", "In", "P", "P", "P", "P", "P", "In", "In", "In", "In", "In", "As", "As", "As", "As", "As", "As", "Ti", "Ti", "Ti", "Ti", "Ti", "Ti", "Ti", "Ti", "P", "Ir", "Ir", "Ir", "Ir", "Ir", "Ir", "Ir", "Ir", "Ir", "Ir", "Ti", "Ti", "Ti", "Ti", "Ti", "Ti", "Ti", "Ti", "Ti", "Ti", "Ir", "Ir", "Ir", "Ir", "Ir", "Ir", "Ir", "Ir", "Ir", "Ir", "Ti", "Ti", "Ti", "Ti", "Ti", "Ti", "Ti", "Ti", "Ti", "Ti", "Ir", "Ir", "Ir", "Ir", "Ir", "Ir", "Ir", "Ir", "Ir", "Ir", "Ti", "Ti", "Ti", "Ti", "Ti", "Ti", "Ti", "Ti", "Ti", "Ti"], "cartesian_positions_angstrom": [[-8.999, -4.833, -16.936], [-2.914, -5.742, -16.933], [-8.506, -1.988, -16.648], [-5.954, -5.358, -16.834], [-11.881, -4.565, -16.883], [-5.18, 0.493, -16.79], [-2.149, 0.079, -16.798], [-5.566, -2.506, -16.606], [-8.048, 1.013, -16.598], [-2.552, -2.819, -16.609], [-5.884, 2.273, -15.175], [-3.902, -1.025, -15.05], [-9.678, -0.247, -15.022], [-0.71, -1.326, -15.019], [-6.848, -0.838, -14.97], [-7.5, -3.959, -15.031], [-4.224, -4.393, -14.998], [-10.836, -3.018, -15.115], [-6.274, -6.798, -14.85], [-5.595, -2.67, -14.095], [-2.518, -2.749, -14.087], [-7.77, 1.219, -14.032], [-8.832, -2.218, -13.754], [-8.242, -5.996, -13.583], [-4.181, -6.468, -13.573], [-4.107, -0.024, -12.379], [-8.704, 3.923, -12.309], [-4.25, -4.335, -12.041], [-8.452, -0.284, -11.908], [-8.547, -4.136, -11.857], [-6.202, -0.005, -10.586], [-2.166, 0.024, -10.521], [-10.816, -4.273, -10.583], [-2.131, -4.241, -10.467], [-6.347, -4.211, -10.441], [-6.372, 2.118, -8.991], [-10.637, -2.176, -8.964], [-6.373, -6.391, -8.947], [-6.348, -2.06, -8.938], [-2.125, -2.063, -8.949], [-8.495, -6.372, -7.501], [-8.495, -2.124, -7.501], [-4.247, -6.372, -7.501], [-4.247, -2.124, -7.501], [-8.495, 2.124, -7.501], [-8.495, -4.248, -6.048], [-8.495, 0.0, -6.048], [-4.247, -4.248, -6.048], [-4.247, 0.0, -6.048], [0.0, 0.0, -6.048], [-10.618, -4.248, -4.501], [-10.618, 0.0, -4.501], [-6.371, -4.248, -4.501], [-6.371, 0.0, -4.501], [-2.124, 0.0, -4.501], [-6.371, 2.124, -2.952], [-10.618, -2.124, -2.952], [-6.371, -6.372, -2.952], [-6.371, -2.124, -2.952], [-2.124, -2.124, -2.952], [-8.495, -6.372, -1.5], [-8.495, -2.124, -1.5], [-4.247, -6.372, -1.5], [-4.247, -2.124, -1.5], [-8.495, 2.124, -1.5], [-8.495, -4.248, -0.047], [-8.495, 0.0, -0.047], [-4.247, -4.248, -0.047], [-4.247, 0.0, -0.047], [0.0, 0.0, -0.047], [-10.618, -4.248, 1.5], [-10.618, 0.0, 1.5], [-6.371, -4.248, 1.5], [-6.371, 0.0, 1.5], [-2.124, 0.0, 1.5], [-6.371, 2.124, 3.048], [-10.618, -2.124, 3.048], [-6.371, -6.372, 3.048], [-6.371, -2.124, 3.048], [-2.124, -2.124, 3.048], [-8.495, -6.372, 4.501], [-8.495, -2.124, 4.501], [-4.247, -6.372, 4.501], [-4.247, -2.124, 4.501], [-8.495, 2.124, 4.501], [-8.495, -4.248, 5.954], [-8.495, 0.0, 5.954], [-4.247, -4.248, 5.954], [-4.247, 0.0, 5.954], [0.0, 0.0, 5.954], [-10.618, -4.248, 7.501], [-10.618, 0.0, 7.501], [-6.371, -4.248, 7.501], [-6.371, 0.0, 7.501], [-2.124, 0.0, 7.501], [-6.427, 2.136, 9.06], [-10.562, -2.12, 9.041], [-6.427, -6.375, 9.042], [-6.319, -2.137, 9.062], [-2.123, -2.124, 9.048], [-4.246, -6.371, 10.402], [-4.31, 2.086, 10.509], [-8.436, -2.092, 10.515], [-8.541, 2.106, 10.557], [-4.2, -2.113, 10.555], [-4.095, -4.313, 11.896], [-0.141, 0.063, 11.889], [-8.489, -4.256, 11.908], [-8.311, 0.0, 12.062], [-4.405, -0.006, 12.057], [-2.25, 0.888, 13.409], [-10.473, -0.912, 13.414], [-6.234, -4.009, 13.41], [-10.746, -4.476, 13.418], [-6.368, 0.0, 14.011], [-2.131, -2.154, 14.28], [-3.759, -3.978, 15.156], [-0.386, -0.408, 15.097], [-10.18, -2.717, 15.262], [-6.832, -5.737, 15.243], [-9.033, 0.383, 15.283], [-3.668, -0.384, 15.273], [-5.948, 2.472, 15.315], [-6.776, -2.468, 15.321], [-4.255, -6.448, 15.602], [-8.498, -4.237, 16.424], [-2.121, -2.11, 16.836], [-7.694, 1.817, 17.003], [-5.032, -1.797, 17.002], [-4.559, 1.282, 17.039], [-8.179, -1.287, 17.053], [-1.707, 0.823, 16.959], [-2.553, -5.076, 17.143], [-11.518, -3.812, 17.212], [-5.478, -4.685, 17.19], [-6.354, -0.002, 18.449], [-3.286, -0.446, 18.63], [-0.547, -0.87, 18.695], [-5.866, 3.028, 18.58], [-6.847, -3.053, 18.572], [-3.73, -3.326, 18.69], [-9.398, 0.507, 18.622], [-7.223, -5.932, 18.67], [-4.297, -6.402, 18.768], [-9.733, -2.619, 18.662], [-7.596, 1.7, 20.082], [-4.671, 1.237, 20.144], [-1.705, 0.817, 20.494], [-11.455, -3.856, 20.362], [-8.057, -1.24, 20.116], [-5.128, -1.679, 20.091], [-2.113, -2.115, 20.539], [-8.478, -4.256, 20.358], [-5.522, -4.651, 20.37], [-2.525, -5.091, 20.324], [-6.36, 0.0, 21.994], [-3.62, -0.401, 22.037], [-0.36, -0.962, 22.027], [-5.965, 2.751, 21.965], [-6.751, -2.744, 21.967], [-3.868, -3.282, 21.993], [-9.101, 0.395, 21.982], [-7.324, -6.018, 21.983], [-4.24, -6.379, 21.961], [-9.644, -2.483, 21.941], [-7.616, 1.682, 23.839], [-4.665, 1.279, 23.879], [-1.702, 0.856, 23.631], [-11.405, -3.822, 23.462], [-8.05, -1.297, 23.856], [-5.109, -1.715, 23.877], [-2.115, -2.124, 23.685], [-8.481, -4.244, 23.466], [-5.546, -4.66, 23.447], [-2.534, -5.067, 23.438], [-6.394, -0.011, 25.469], [-3.358, -0.447, 25.379], [-0.323, -0.738, 25.252], [-5.836, 3.123, 25.318], [-6.852, -3.124, 25.359], [-3.884, -3.57, 25.329], [-9.451, 0.344, 25.306], [-7.12, -5.826, 25.296], [-4.127, -6.283, 25.274], [-9.855, -2.591, 25.345]]}}], "notes_on_the_results": {"why_null": "Values of interface_energy_J_per_m2 and interface_energy_with_no_reservoir_J_per_m2 that aren't known to be sound are left out.", "notes": ["in cells 1, 2 and 3 the two interfaces together are rich in the semiconductor's anions, as the search could choose among a face's endings and add atoms; a real contact with fewer to draw on could have another barrier", "at electron barriers under 0.10 eV the Fermi level is inside r²SCAN's own conduction band, whose electrons may hold the barrier up", "the search could add or remove atoms at the chemical potentials given, as if from a reservoir", "along (001) this ordered alloy is a stack of pure planes, and the search tried only three of each face's four endings, so which parent compound's layer meets the contact, and a surplus of up to a plane, may come from that limit or from only a slight preference"]}, "run_times": ["structure search with the learned potential PET-MAD, 4 runs (77 to 185 atoms): 513 to 918 s each on 16 vCPUs (AMD EPYC).", "r²SCAN relaxation of a contact's cell in our DFT code, 2 runs (77 to 107 atoms): 238 to 443 s each on 16 vCPUs (AMD EPYC, Intel Xeon).", "r²SCAN single point of a contact's cell in our DFT code (107 atoms): 326 s on 32 vCPUs (Intel Xeon).", "r²SCAN single point of the bulk semiconductor in our DFT code (4 atoms): 8 s on 16 vCPUs (Intel Xeon).", "r²SCAN single points of the bulk references in our DFT code, 4 runs (1 to 4 atoms): 6 to 38 s each on 8 vCPUs (AMD EPYC, Intel Xeon).", "r²SCAN single points of the bulk references in our DFT code, 3 runs (1 to 2 atoms): 3 to 7 s each on 16 vCPUs (AMD EPYC).", "r²SCAN single point of a contact's cell in our DFT code (77 atoms): 98 s on 16 vCPUs (Intel Xeon).", "r²SCAN relaxation of a contact's cell in our DFT code (185 atoms): 553 s on 32 vCPUs (AMD EPYC).", "r²SCAN single point of a contact's cell in our DFT code (185 atoms): 270 s on 60 vCPUs (AMD EPYC)."]}